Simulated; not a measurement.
{"formula": "Na3Ni3AsO8", "space_group": "P-1", "property": "orbital make-up of the electronic states", "method": {"name": "r²SCAN+U (U = 2.4 eV on Ni), with Löwdin's projections of the states", "program": "our DFT code", "known_error": "In our tests on eleven compounds of Cr to Ni, VASP's U, which acts on other orbitals than our DFT code's, gave the d states 1 to 9 points more of the valence edge, in one made the lowest empty state another band's, and moved the d states' centre up by up to 0.4 eV and the anion's p down by up to 0.6 in the five where those were compared, while another choice of orbitals often changes a share by 10 to 60% of itself."}, "notes": ["Our DFT code projects the states on free atoms' orbitals, made orthogonal by Löwdin's method, and our own script averages over energy, so counts and shares are approximate.", "A shell's centre is the mean energy of the middle 80% of its filled states, over all its element's atoms, and its marks are the means around their 10% and 90% points. Its count includes its share of the bonds, so a formally empty shell has one too.", "What a shell has below the lowest energy that is counted, as in the 2s bands of N, O and F, is left out, so its count can be short.", "Energies are from the valence-band top, and states are counted down to −12 eV, or −17 for As 4s. A shell may have gaps between its marks, so its centre is a mean and needn't be a level. Weight in a distant band can pull a mark far out, and the centre too.", "The U lowers the filled states of the shell that it acts on and raises the empty ones, so these figures depend on its size.", "The shares of the highest filled and the lowest empty state are means over any states that are degenerate with them. Those within 0.3 eV can differ, since a flatter band nearby can outweigh that state.", "The rest of the states lies in shells that aren't named, such as most elements' outer s, or in no orbital, as between the atoms. Most metals' empty p shells aren't projected on, so their neighbours' counts and shares take in part of that weight.", "The remaining notes are on the crystal's structure and ground state.", "In our tests on oxides of divalent Mn or Ni, the gap in r²SCAN with a U was mostly too narrow, by up to 1.8 eV.", "r²SCAN+U can choose the wrong magnetic order, or give one to a crystal that really has none."], "caution": "The crystal's structure or ground state is in some doubt; see the notes after the results.", "structure": {"cell": {"a": 5.832, "b": 5.864, "c": 6.342, "alpha": 91.05, "beta": 116.71, "gamma": 119.54}, "sites": [["Na", "1a", 0, 0, 0], ["Na", "1c", 0, 0.5, 0], ["Na", "1d", 0.5, 0, 0], ["Ni", "1b", 0, 0, 0.5], ["Ni", "1g", 0, 0.5, 0.5], ["Ni", "1h", 0.5, 0.5, 0.5], ["As", "1f", 0.5, 0, 0.5], ["O", "2i", 0.0289, 0.2606, 0.3203], ["O", "2i", 0.0675, 0.8031, 0.3083], ["O", "2i", 0.4489, 0.7482, 0.6811], ["O", "2i", 0.4903, 0.2196, 0.6972]], "relaxed_in": "r²SCAN+U (U = 2.4 eV on Ni)", "starting_structure": "a calculated one from the Alexandria database"}, "values": {"filled_shells": {"Ni 3d": {"electrons_per_atom": 8.1, "centre_eV": -3.43, "lower_mark_eV": -5.9, "upper_mark_eV": -1.3}, "As 4s": {"electrons_per_atom": 0.7, "centre_eV": -9.74, "lower_mark_eV": -10.0, "upper_mark_eV": -8.1}, "As 4p": {"electrons_per_atom": 1.1, "centre_eV": -6.03, "lower_mark_eV": -6.8, "upper_mark_eV": -3.5}, "O 2p": {"electrons_per_atom": 5.1, "centre_eV": -3.47, "lower_mark_eV": -6.3, "upper_mark_eV": -1.3}}, "shares_within_0.3_eV_of_the_valence_band_top_percent": {"O 2p": 71, "Ni 3d": 27, "the rest": 2}, "shares_within_0.3_eV_of_the_conduction_band_bottom_percent": {"O 2p": 57, "Ni 3d": 38, "the rest": 4}, "shares_of_the_highest_filled_state_percent": {"O 2p": 73, "Ni 3d": 26, "the rest": 1}, "shares_of_the_lowest_empty_state_percent": {"O 2p": 54, "Ni 3d": 40, "the rest": 6}, "other_spins_edge_below_the_valence_band_top_eV": 0.95, "other_spins_edge_above_the_conduction_band_bottom_eV": 1.71, "top_and_bottom_have_opposite_spins": false}, "ground_state": {"method": "r²SCAN+U", "program": "our DFT code", "energy_above_hull_meV_per_atom": 54, "magnetic_order": "ferromagnetic", "kind_of_order_is_decided_in_this_method": false}, "notes_on_the_results": {"notes": ["The remaining notes are on the crystal's structure and ground state.", "The crystal's relaxation began in space group C2/m with 15 atoms in the primitive cell, and didn't keep that symmetry.", "The magnetic order is undecided, since an order that lay near or below parallel spins in rougher runs has no final run on this structure.", "The electrons with a U may settle in several states, and this is the lowest that a search found in this cell."]}, "run_times": {"this_property": ["Our DFT code, r²SCAN+U single point with density of states (30 atoms, 108 k-points, 726-point k-mesh for the density of states, spin-polarised): 9.3 min on 16 vCPUs (Intel Xeon)."]}}